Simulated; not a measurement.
{"formula": "CaNi2Zn9", "space_group": "I4_1/amd", "property": "relaxed structure and formation energy", "method": {"name": "r²SCAN", "program": "dft", "known_error": "On alloys and other crystals with few anions or none in our tests, it missed measured formation enthalpies by 0.05 eV per atom and volumes by 1.5% on average. Its competing phases and elements may have used any of our builds. Put on one zero, their energies agreed within 0.13 meV per atom in nine of ten, but about one magnetic run in fifty ended in another state."}, "notes": ["A learned potential took the relaxation's first steps, and DFT finished it. No distortion of lower symmetry was looked for, except any that an order of spins or orbitals brings, so the crystal may be unstable against one.", "The hull is built from a list of measured and predicted phases of these elements, in the same method. Most of those were relaxed by a learned potential and then loosely by DFT, which in a few left the potential's cell as it was.", "In our tests the cohesive energies of 22 transition metals missed by 0.4 eV per atom on average, and a compound carries its elements' errors in proportion.", "The states at the Fermi level are averaged over about 0.1 eV.", "A label such as Zn1 counts that element's sites, in the structure's order.", "The formation energy is relative to fcc Ca, ferromagnetic fcc Ni and hcp Zn.", "Our list of phases has no other structure of this formula, so none was compared."], "structure": {"origin_choice": 2, "cell": {"a": 10.274, "c": 6.705}, "sites": [["Ca", "4a", 0, 0.75, 0.125], ["Ni", "8d", 0, 0, 0.5], ["Zn", "4b", 0, 0.25, 0.375], ["Zn", "32i", 0.122, 0.045, 0.1891]], "relaxed_in": "r²SCAN", "before_relaxation": {"source": "a calculated one from the Alexandria database", "space_group": "I4_1/amd", "origin_choice": 2, "cell": {"a": 10.431, "c": 6.813}, "sites": [["Ca", "4a", 0, 0.75, 0.125], ["Ni", "8d", 0, 0, 0.5], ["Zn", "4b", 0, 0.25, 0.375], ["Zn", "32i", 0.1217, 0.0458, 0.1879]]}}, "values": {"formation_energy_eV_per_atom": -0.243, "energy_above_hull_meV_per_atom": 21, "cohesive_energy_eV_per_atom": 2.3, "band_gap_eV": 0.0, "states_at_fermi_level_per_eV_per_atom": 0.57, "unenhanced_sommerfeld_coefficient_mJ_per_K2_per_mol_of_atoms": 1.34, "density_g_per_cm3": 7.0, "volume_Å3_per_atom": 14.75, "magnetic_order": "none", "dimensions_of_bonding": 3, "is_polar": false, "nearest_neighbours_Å": {"Ni–Zn": 2.48, "Ca–Zn": 3.23}, "neighbours": {"Ca": "18 Zn (8 at 3.23, 8 at 3.31 and 2 at 3.35 Å) and 4 Ni at 3.59 Å", "Ni": "10 Zn (4 at 2.48, 4 at 2.52 and 2 at 2.70 Å) and 2 Ca at 3.59 Å", "Zn1": "4 Ni at 2.70 Å, 8 Zn at 2.75 Å and 2 Ca at 3.35 Å", "Zn2": "2 Ni at 2.48 and 2.52 Å, 8 Zn at 2.51 to 2.77 Å and 2 Ca at 3.23 and 3.31 Å"}, "lowest_mixture_of_other_formulas": [{"formula": "Ca2Ni3Zn14", "space_group": "R-3m", "share_of_atoms": 0.766, "formation_energy_eV_per_atom": -0.284, "structure_is_from": "our own calculations"}, {"formula": "Ni16Zn53", "space_group": "Cmce", "share_of_atoms": 0.197, "formation_energy_eV_per_atom": -0.201, "structure_is_from": "the Materials Project"}, {"formula": "Ca4Zn51", "space_group": "R-3", "share_of_atoms": 0.037, "formation_energy_eV_per_atom": -0.196, "structure_is_from": "the Materials Project"}], "energy_above_that_mixture_meV_per_atom": 21}, "notes_on_the_results": {"notes": ["The relaxed crystal is itself among the listed phases, one from Alexandria.", "No lower state came from starting with parallel or opposed spins."]}, "run_times": {"relaxation_and_ground_state": ["The learned potential PET-OMat, first guess at the structure, which DFT may not use (24 atoms): 7 s on 4 vCPUs (AMD EPYC).", "r²SCAN single point, 2 runs (24 atoms): 23 s (96 k-points, light settings) and 37 s (32 k-points, spin-polarised) on 4 vCPUs (Intel Xeon).", "r²SCAN single point, 10 runs: from 9 s (24 atoms, 96 k-points, spin-polarised, light settings) to 67 s (48 atoms, 108 k-points, spin-polarised, light settings) on 16 vCPUs, summing to 5.5 min.", "r²SCAN relaxation (24 atoms, 108 k-points, 5 steps): 28 s on 16 vCPUs (Intel Xeon).", "r²SCAN single point with band energies (24 atoms, 160 k-points, bands at 81 k-points): 38 s on 16 vCPUs (Intel Xeon).", "Together these used 1.8 vCPU-hours."]}}